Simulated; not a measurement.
{"formula": "YMnRh2", "space_group": "Fm-3m", "property": "plasma frequency and Fermi velocity", "method": {"name": "r²SCAN", "program": "The DFT code and BoltzTraP2 26.3.1", "known_error": "In our tests on 28 metals, its plasma frequencies missed the measured ones by 13% in the median and were mostly too high, most of all in the magnets Fe and FeSn, at 1.7 and 2.6 times the measured."}, "notes": ["BoltzTraP2 interpolated the bands from 104 irreducible k-points. The sums over the Fermi surface are at 300 K, without spin–orbit coupling. The plasma frequency is Drude's, unscreened. All electrons are taken to have one mean free path λ, which isn't calculated. Correlations that make electrons heavier are left out.", "These are the figures of the magnetic order that is given, and can change much with that order.", "The remaining notes are on the crystal's structure and ground state.", "r²SCAN can give a metal moments that are too large, or that the real one lacks, and can choose the wrong order."], "values": {"plasma_frequency_eV": 4.56, "rms_fermi_velocity_1e5_m_per_s": 5.43, "resistivity_times_mean_free_path_1e-16_ohm_m2": 13.7, "spin_polarisation_of_current_percent": -35}, "structure": {"cell": {"a": 6.47}, "sites": [["Y", "4a", 0, 0, 0], ["Mn", "4b", 0.5, 0.5, 0.5], ["Rh", "8c", 0.25, 0.25, 0.25]], "relaxed_in": "r²SCAN", "starting_structure": "a calculated one from the Alexandria database"}, "ground_state": {"method": "r²SCAN", "program": "dft", "energy_above_hull_meV_per_atom": 31, "magnetic_order": "ferromagnetic"}, "notes_on_the_results": {"notes": ["The mean plasma frequency is 2.60 eV for the majority spin and 3.75 eV for the minority spin, which add in squares. In these sums the two spins have 0.26 and 0.20 states per eV and atom, with root-mean-square velocities of 4.10 and 6.82 × 10⁵ m/s. With one relaxation time, the current's spin polarisation is 35%, in favour of the minority spin."]}, "run_times": {"this_property": ["r²SCAN single point with band energies, 2 runs (4 atoms, 15×15×15 k-mesh, spin-polarised): 17 s (bands at 47 k-points) and 21 s (bands at 104 k-points) on 4 vCPUs (AMD EPYC).", "r²SCAN single point with band energies (4 atoms, 15×15×15 k-mesh, bands at 320 k-points, spin-polarised): 12 s on 16 vCPUs (AMD EPYC).", "BoltzTraP2, band interpolation and Boltzmann transport, 2 runs (4 atoms, 8 bands): 13 s (104 irreducible k-points) and 15 s (47 irreducible k-points) on 4 vCPUs (AMD EPYC).", "Together these used 7.6 vCPU-minutes."]}}